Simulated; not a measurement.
{"material": "RuSb on Si(111)", "family": "metallic compounds on silicon and germanium", "design": {"semiconductor": "Si", "face": "(111)", "contact": "RuSb"}, "name": "RuSb on Si(111)", "semiconductor": "Si", "semiconductor_face": "(111)", "contact": "RuSb", "contact_structure": "relaxed from COD 9009912", "contact_space_group": "Pnma", "spin": "none, so any magnetic order is left out", "terminating_element": null, "segregated_element": null, "method": "Periodic cells of alternating semiconductor and contact, each with two interfaces and its own orientation of the contact, which takes the strain. The learned potential PET-MAD chose each cell's endings and arrangement. Our DFT code then relaxed all but the semiconductor's middle in r²SCAN (PAW, 480 eV). A barrier joins r²SCAN's Fermi level to the bulk's HSE06 band edges through the electrostatic potential in that middle, with spin–orbit coupling in the valence edge. It and the interface energy are means of the cell's two interfaces. The interface energy is against the bulk semiconductor and the strained contact, whose strain energy is the learned potential's, at the chemical potentials given, which are in the middle of any range that is left free, and against the pure element for any added atoms. That with no reservoir has each cell at the potentials that favour it least, of those that the two crystals allow. A relaxation has settled once its forces are under 0.12 eV/Å and the next step promises under 0.03 eV, or once they are under 0.35 eV/Å and two steps have gained under 0.03 eV.", "check_against_measurements": {"summary": "This method failed its comparison with measurements on such contacts. Against published barriers of 12 compound contacts on Si and Ge, half of them sputtered nitrides and most with one reading, it was 0.30 eV off (root mean square). The difference between two contacts was 0.36 eV off, which is worse than the 0.26 eV of predicting none, and had the right sign in only 7 of 18 pairs that differ by 0.2 eV or more. Three of the nitrides, including the worst miss, had an amorphous layer at the interface, which the calculation lacks, but it fails without them too. SiGe and interface energies are unchecked. So these values are this method's, and aren't known to be a real contact's.", "properties": {}}, "notes": ["every interface is clean and at 0 K; the search lets the outer 3 to 4 Å of each crystal mix, which for a reactive metal can take up most or all of the contact, as that may be only 11 Å thick", "the search is short and can miss the lowest arrangement, and the barriers have no image lowering or band bending", "the k-mesh is shifted to leave out the zone's centre, so states at a band's very edge aren't sampled; a negative barrier means that the Fermi level lies in the band, and its size is rough", "VASP supplied the band edges' small steps from the k-mesh to the true extrema, and the spin–orbit shift"], "caution": "Some of these results are doubtful; see the notes after them.", "electron_barrier_eV": 0.33, "hole_barrier_eV": 0.78, "hse06_band_gap_eV": 1.12, "interface_energy_J_per_m2": -0.07, "interface_energy_with_no_reservoir_J_per_m2": 0.07, "values_are": "means over the cells", "cells_without_a_result": 0, "barrier_standard_error_eV": 0.14, "barrier_standard_error_is": "from the 0.14 eV by which such a contact's cells usually scatter", "chemical_potentials_against_the_elements_eV": {"Si": 0.0, "Ru": -0.15, "Sb": -0.15}, "cells": [{"contact_face": "(100)", "contact_strains_percent": [1.0, 0.7], "area_angstrom2": 51.3, "formula": "Ru22Sb16Si64", "electron_barrier_eV": 0.33, "hole_barrier_eV": 0.78, "interface_energy_J_per_m2": -0.07, "depth_of_the_deepest_atom_whose_bonding_differs_from_the_bulks_angstrom": 3.9, "k_mesh": [4, 4, 1], "largest_force_eV_per_angstrom": 0.093, "relaxation_settled": true, "thickest_mixed_layer_angstrom": 2.4, "contact_atoms": 38, "contact_atoms_over_3.6_angstrom_from_the_semiconductors": 20, "structure_from_the_learned_potential": {"lattice_angstrom": [[7.693, 0.0, 0.0], [-3.846, 6.662, 0.0], [-0.831, -0.464, 37.162]], "species": ["Ru", "Ru", "Ru", "Ru", "Sb", "Sb", "Sb", "Sb", "Ru", "Ru", "Ru", "Ru", "Si", "Si", "Si", "Si", "Si", "Si", "Si", "Si", "Ru", "Si", "Si", "Si", "Si", "Si", "Si", "Si", "Si", "Si", "Si", "Si", "Si", "Si", "Si", "Si", "Si", "Si", "Si", "Si", "Si", "Si", "Si", "Si", "Si", "Si", "Si", "Si", "Si", "Si", "Si", "Si", "Si", "Si", "Si", "Si", "Si", "Si", "Si", "Si", "Si", "Si", "Si", "Si", "Si", "Si", "Si", "Si", "Si", "Ru", "Si", "Si", "Si", "Si", "Si", "Si", "Si", "Si", "Ru", "Ru", "Ru", "Ru", "Sb", "Sb", "Sb", "Sb", "Ru", "Ru", "Ru", "Ru", "Sb", "Sb", "Sb", "Sb", "Ru", "Ru", "Ru", "Ru", "Sb", "Sb", "Sb", "Sb"], "cartesian_positions_angstrom": [[0.666, 0.432, -15.678], [-1.209, 3.683, -15.679], [2.089, 3.422, -15.63], [3.985, 0.073, -15.509], [4.239, 4.666, -14.642], [6.178, 1.337, -14.578], [0.491, 4.565, -13.856], [2.281, 1.466, -13.858], [-1.869, 3.566, -12.727], [-3.613, 6.588, -12.728], [4.604, 0.435, -12.584], [2.738, 3.803, -12.424], [-1.451, 5.821, -12.319], [-0.934, 1.679, -11.687], [4.281, 2.468, -11.272], [2.361, 5.801, -11.267], [1.423, 3.04, -10.581], [1.092, 0.59, -10.564], [-0.861, 3.98, -10.563], [-0.412, 6.425, -10.352], [5.393, 0.888, -9.823], [3.876, 6.661, -8.467], [-1.905, 3.361, -8.463], [1.921, 3.325, -8.276], [-0.045, 6.634, -8.017], [3.868, 4.452, -7.566], [5.85, 1.157, -7.46], [1.865, 1.147, -7.409], [0.01, 4.372, -7.407], [1.923, 1.11, -5.104], [0.0, 4.442, -5.104], [5.77, 1.11, -5.104], [3.846, 4.442, -5.104], [3.846, 2.221, -4.318], [1.923, 5.552, -4.318], [0.0, 2.221, -4.318], [-1.923, 5.552, -4.318], [3.846, 2.221, -1.963], [1.923, 5.552, -1.963], [0.0, 2.221, -1.963], [-1.923, 5.552, -1.963], [-1.923, 3.331, -1.178], [-3.846, 6.662, -1.178], [1.923, 3.331, -1.178], [0.0, 6.662, -1.178], [-1.923, 3.331, 1.178], [-3.846, 6.662, 1.178], [1.923, 3.331, 1.178], [0.0, 6.662, 1.178], [0.0, 4.442, 1.963], [1.923, 1.11, 1.963], [3.846, 4.442, 1.963], [5.77, 1.11, 1.963], [0.0, 4.442, 4.318], [1.923, 1.11, 4.318], [3.846, 4.442, 4.318], [5.77, 1.11, 4.318], [1.923, 5.552, 5.104], [3.846, 2.221, 5.104], [-1.923, 5.552, 5.104], [0.0, 2.221, 5.104], [-0.006, 2.292, 7.407], [-1.863, 5.513, 7.407], [1.844, 5.509, 7.457], [3.822, 2.211, 7.566], [0.048, 0.028, 8.014], [5.772, 3.333, 8.273], [1.904, 3.308, 8.466], [3.813, 0.002, 8.467], [2.3, 5.776, 9.821], [0.408, 0.243, 10.351], [0.859, 2.686, 10.56], [-1.1, 6.07, 10.561], [-1.427, 3.622, 10.576], [5.328, 0.864, 11.264], [3.407, 4.196, 11.268], [0.925, 4.983, 11.676], [1.444, 0.844, 12.319], [4.949, 2.864, 12.418], [3.081, 6.233, 12.584], [3.61, 0.072, 12.725], [1.862, 3.099, 12.728], [-2.285, 5.198, 13.854], [-0.496, 2.096, 13.854], [1.504, 5.321, 14.57], [3.457, 1.998, 14.634], [3.702, 6.587, 15.508], [5.604, 3.244, 15.628], [1.212, 2.972, 15.672], [-0.671, 6.239, 15.675], [3.425, 4.229, 16.827], [5.394, 0.879, 16.857], [1.485, 0.855, 17.369], [-0.409, 4.221, 17.45], [5.087, 2.992, 18.551], [3.178, 6.241, 18.54], [1.776, 3.205, 18.606], [-0.166, 6.62, 18.619], [-2.319, 5.342, 19.791], [-0.418, 1.979, 19.705], [3.433, 1.969, 20.329], [1.463, 5.318, 20.296]]}, "structure_relaxed_in_r2scan": {"lattice_angstrom": [[7.693, 0.0, 0.0], [-3.846, 6.662, 0.0], [-0.797, -0.441, 37.163]], "species": ["Ru", "Ru", "Ru", "Ru", "Sb", "Sb", "Sb", "Sb", "Ru", "Ru", "Ru", "Ru", "Si", "Si", "Si", "Si", "Si", "Si", "Si", "Si", "Ru", "Si", "Si", "Si", "Si", "Si", "Si", "Si", "Si", "Si", "Si", "Si", "Si", "Si", "Si", "Si", "Si", "Si", "Si", "Si", "Si", "Si", "Si", "Si", "Si", "Si", "Si", "Si", "Si", "Si", "Si", "Si", "Si", "Si", "Si", "Si", "Si", "Si", "Si", "Si", "Si", "Si", "Si", "Si", "Si", "Si", "Si", "Si", "Si", "Ru", "Si", "Si", "Si", "Si", "Si", "Si", "Si", "Si", "Ru", "Ru", "Ru", "Ru", "Sb", "Sb", "Sb", "Sb", "Ru", "Ru", "Ru", "Ru", "Sb", "Sb", "Sb", "Sb", "Ru", "Ru", "Ru", "Ru", "Sb", "Sb", "Sb", "Sb"], "cartesian_positions_angstrom": [[0.655, 0.397, -15.684], [-1.234, 3.68, -15.677], [2.091, 3.417, -15.624], [3.972, 0.069, -15.519], [4.231, 4.655, -14.661], [6.156, 1.316, -14.6], [0.466, 4.552, -13.891], [2.254, 1.438, -13.885], [-1.864, 3.566, -12.749], [-3.616, 6.591, -12.75], [4.572, 0.403, -12.541], [2.73, 3.806, -12.453], [-1.481, 5.805, -12.245], [-0.92, 1.688, -11.713], [4.266, 2.455, -11.334], [2.358, 5.797, -11.306], [1.449, 3.058, -10.592], [1.09, 0.604, -10.592], [-0.864, 3.97, -10.585], [-0.374, 6.449, -10.338], [5.46, 0.934, -9.826], [3.88, 6.673, -8.483], [-1.904, 3.332, -8.476], [1.932, 3.336, -8.283], [-0.07, 6.613, -8.009], [3.885, 4.463, -7.571], [5.79, 1.108, -7.455], [1.848, 1.155, -7.414], [-0.007, 4.347, -7.413], [1.923, 1.11, -5.104], [0.0, 4.442, -5.104], [5.77, 1.11, -5.104], [3.846, 4.442, -5.104], [3.846, 2.221, -4.318], [1.923, 5.552, -4.318], [0.0, 2.221, -4.318], [-1.923, 5.552, -4.318], [3.846, 2.221, -1.963], [1.923, 5.552, -1.963], [0.0, 2.221, -1.963], [-1.923, 5.552, -1.963], [-1.923, 3.331, -1.178], [-3.846, 6.662, -1.178], [1.923, 3.331, -1.178], [0.0, 6.662, -1.178], [-1.923, 3.331, 1.178], [-3.846, 6.662, 1.178], [1.923, 3.331, 1.178], [0.0, 6.662, 1.178], [0.0, 4.442, 1.963], [1.923, 1.11, 1.963], [3.846, 4.442, 1.963], [5.77, 1.11, 1.963], [0.0, 4.442, 4.318], [1.923, 1.11, 4.318], [3.846, 4.442, 4.318], [5.77, 1.11, 4.318], [1.923, 5.552, 5.104], [3.846, 2.221, 5.104], [-1.923, 5.552, 5.104], [0.0, 2.221, 5.104], [0.005, 2.316, 7.413], [-1.849, 5.507, 7.414], [1.903, 5.555, 7.452], [3.805, 2.2, 7.571], [0.069, 0.05, 8.006], [5.758, 3.326, 8.281], [1.902, 3.33, 8.474], [3.811, -0.011, 8.482], [2.226, 5.728, 9.823], [0.367, 0.213, 10.336], [0.858, 2.69, 10.582], [-1.096, 6.057, 10.589], [-1.454, 3.603, 10.589], [5.328, 0.864, 11.304], [3.418, 4.205, 11.329], [0.913, 4.972, 11.708], [1.474, 0.855, 12.242], [4.955, 2.856, 12.449], [3.113, 6.257, 12.538], [3.61, 0.069, 12.748], [1.856, 3.094, 12.746], [-2.263, 5.222, 13.881], [-0.474, 2.107, 13.888], [1.526, 5.341, 14.598], [3.455, 2.005, 14.657], [3.711, 6.588, 15.516], [5.593, 3.245, 15.62], [1.227, 2.977, 15.674], [-0.665, 6.264, 15.681], [3.421, 4.227, 16.831], [5.39, 0.874, 16.862], [1.488, 0.859, 17.389], [-0.416, 4.218, 17.448], [5.105, 3.002, 18.552], [3.21, 6.263, 18.54], [1.782, 3.211, 18.608], [-0.175, 6.618, 18.619], [-2.298, 5.356, 19.772], [-0.389, 2.0, 19.711], [3.466, 1.99, 20.331], [1.494, 5.342, 20.294]]}}], "notes_on_the_results": {"notes": ["in its cell the two crystals have mixed, so the interface isn't abrupt: the barrier there is that of the mixed layer found, and not of the contact's own crystal and face, and the interface energy includes the heat of that reaction, as far as this thin cell and short search let it go", "the search could add or remove atoms at the chemical potentials given, as if from a reservoir, and the interface energy includes what that gained; had the two crystals been their only source, with pure elements left over, the same cells would give 0.07 J/m², or less if those elements reacted in turn"]}, "run_times": ["structure search with the learned potential PET-MAD, 2 runs (102 to 150 atoms): 656 to 1,253 s each on 16 vCPUs (AMD EPYC).", "r²SCAN relaxation in our DFT code (102 atoms): 61 s on 16 vCPUs (AMD EPYC).", "r²SCAN single point in our DFT code (102 atoms): 239 s on 16 vCPUs (AMD EPYC)."]}